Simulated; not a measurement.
{"formula": "YbFe5P3", "space_group": "Pnma", "property": "Bader charges", "method": {"name": "r²SCAN, with Bader's analysis of the density", "program": "our DFT code", "known_error": "In our tests on over 100 crystals, our DFT code's and VASP's mean charges of an element differed by 0.01 e in the median, and by about 0.3 e at most, in perchlorates, where our DFT code's match a calculation with all the electrons."}, "notes": ["Sites are numbered by element in the order of the structure's list, and are given only where an element's atoms differ by 0.05 e or more.", "A Bader charge is not an oxidation state: in a salt it's usually smaller, and in an alloy it also counts how the atoms share the space.", "Our own script averages the atoms' charges, and gives any maximum of the density on a bond between two like atoms of a non-metal or metalloid to those atoms.", "Electrons between the atoms, as in an electride, count as an atom's unless the density has a maximum there.", "The values leave out spin–orbit coupling.", "The remaining notes are on the crystal's structure and ground state.", "r²SCAN binds trivalent Yb too weakly, by about 0.6 eV for each Yb atom beyond its usual error, and divalent YbCl₂ by 0.4, in our tests against measurement. It also puts Yb's filled 4f levels too high, which narrows the gap of a compound of divalent Yb or closes it.", "r²SCAN can give a metal moments that are too large, or that the real one lacks, and can choose the wrong order."], "structure": {"cell": {"a": 12.232, "b": 3.607, "c": 10.744}, "sites": [["Yb", "4c", 0.2078, 0.25, 0.0891], ["Fe", "4c", 0.182, 0.25, 0.7914], ["Fe", "4c", 0.1909, 0.25, 0.3821], ["Fe", "4c", 0.4355, 0.25, 0.9634], ["Fe", "4c", 0.4766, 0.25, 0.2209], ["Fe", "4c", 0.4967, 0.25, 0.5923], ["P", "4c", 0.1172, 0.25, 0.5889], ["P", "4c", 0.3769, 0.25, 0.7625], ["P", "4c", 0.38, 0.25, 0.4166]], "relaxed_in": "r²SCAN", "starting_structure": "a calculated one from the Materials Project"}, "values": {"mean_charges_e": {"Yb": 1.42, "Fe": 0.43, "P": -1.19}, "charges_of_unlike_sites_e": {"Fe1": 0.39, "Fe2": 0.35, "Fe3": 0.36, "Fe4": 0.67, "Fe5": 0.38, "P1": -1.16, "P2": -1.18, "P3": -1.24}, "mean_basin_volumes_Å3": {"Yb": 13.7, "Fe": 11.0, "P": 16.7}}, "ground_state": {"method": "r²SCAN", "program": "our DFT code", "energy_above_hull_meV_per_atom": 0, "magnetic_order": "antiferromagnetic"}, "notes_on_the_results": {"notes": ["The remaining notes are on the crystal's structure and ground state.", "Spin–orbit coupling takes the ground state's density of states at the Fermi level from 0.50 to 0.63 per eV per atom."]}, "run_times": {"this_property": ["Our DFT code, r²SCAN single point with Bader charges (36 atoms, 180 k-points, spin-polarised): 6.2 min on 16 vCPUs (AMD EPYC)."]}}